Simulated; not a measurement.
{"formula": "Ti2MnIr", "space_group": "Fm-3m", "property": "plasma frequency and Fermi velocity", "method": {"name": "r²SCAN", "program": "The DFT code and BoltzTraP2 26.3.1", "known_error": "In our tests on 28 metals, its plasma frequencies missed the measured ones by 13% in the median and were mostly too high, most of all in the magnets Fe and FeSn, at 1.7 and 2.6 times the measured."}, "notes": ["BoltzTraP2 interpolated the bands from 5216 irreducible k-points. The sums over the Fermi surface are at 300 K, without spin–orbit coupling. The plasma frequency is Drude's, unscreened. All electrons are taken to have one mean free path λ, which isn't calculated. Correlations that make electrons heavier are left out."], "values": {"plasma_frequency_eV": 3.15, "rms_fermi_velocity_1e5_m_per_s": 5.06, "resistivity_times_mean_free_path_1e-16_ohm_m2": 27.3}, "structure": {"cell": {"a": 6.063}, "sites": [["Ti", "8c", 0.25, 0.25, 0.25], ["Mn", "4a", 0, 0, 0], ["Ir", "4b", 0.5, 0.5, 0.5]], "relaxed_in": "r²SCAN", "starting_structure": "a calculated one from the Open Quantum Materials Database"}, "ground_state": {"method": "r²SCAN", "program": "dft", "energy_above_hull_meV_per_atom": 0, "magnetic_order": "none"}, "notes_on_the_results": {"notes": ["On their own k-mesh, these sums have 0.21 states per eV and atom at the Fermi level.", "The remaining notes are on the crystal's structure and ground state.", "Spin–orbit coupling takes the ground state's density of states at the Fermi level from 0.20 to 0.15 per eV per atom."]}, "run_times": {"this_property": ["r²SCAN single point with band energies, 9 runs (4 atoms, 9×9×9 k-mesh): from 6 s (bands at 56 k-points) to 11 s (bands at 752 k-points) on 4 vCPUs (AMD EPYC), summing to 72 s.", "r²SCAN single point with band energies, 3 runs (4 atoms, 9×9×9 k-mesh): from 9 s (bands at 1,903 k-points) to 10 s (bands at 2,608 k-points) on 16 vCPUs (AMD EPYC), summing to 28 s.", "BoltzTraP2, band interpolation and Boltzmann transport, 5 runs (4 atoms, 3 bands): from 6 s (56 irreducible k-points) to 61 s (1,903 irreducible k-points) on 4 vCPUs (AMD EPYC), summing to 97 s.", "BoltzTraP2, band interpolation and Boltzmann transport (4 atoms, 3 bands, 5,216 irreducible k-points): 6.1 min on 32 vCPUs (AMD EPYC).", "Together these used 3.6 vCPU-hours."]}}